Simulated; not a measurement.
{"reaction": "ZrCp2(OtBu)2 → ZrCp2(OtBu) + OtBu", "what": "Loss of OtBu from bis(tert-butoxo)bis(cyclopentadienyl)zirconium as a radical, in the gas", "ligands": {"Cp": "cyclopentadienyl", "OtBu": "tert-butoxo"}, "about": "Each species is calculated as one uncharged molecule in vacuum, in its lowest form found, whatever its form in a real solid, liquid or vapour. Molecules are chosen to fill series, and some have never been made.", "series": ["Loss of OtBu from MCp2(OtBu)2 as a radical, in the gas", "Loss of X from ZrCp2X2 as a radical, in the gas", "Loss of OtBu from Zr(OtBu)ₙCp₄₋ₙ as a radical, in the gas"], "method": {"program": "The DFT code, in Gaussian basis sets, with all electrons and scalar relativity (X2C).", "structures": "Shapes, conformers and spins were searched with the learned potential OrbMol-v2. The lowest few of each spin were then relaxed in PBE0-D3(BJ), which also gave the harmonic vibrations. That used x2c-TZVPPall on C and H, and the energies' basis on other atoms.", "energies": "Single points on those structures, each with a search for lower electronic states, in x2c-TZVPPall (quadruple zeta from K on) with added diffuse functions, and with no counterpoise correction. Open shells are unrestricted, and so is a singlet where that lowers it. Each species has the spin that is lowest in ωB97M-V, which is the main method. ωB97M(2) is a double hybrid. Its second-order term can fail badly for a partly filled d shell, above all in the first row.", "thermal_terms": "An ideal gas at 1 bar, of rigid rotors with PBE0-D3(BJ)'s unscaled harmonic vibrations. The entropy of modes under about 100 cm⁻¹ is damped by Grimme's formula. Only one conformer counts, so entropies and free energies of floppy molecules are rough. All the methods share these terms, and the spin–orbit shift.", "charges_and_bond_orders": "Intrinsic charges and spin populations come from the DFT code's own form of intrinsic atomic orbitals, and bond orders are Wiberg–Mayer indices in similar orbitals.", "spin_orbit_coupling": "Its shift is that of self-consistent two-component PBE0, in a triple-zeta basis with spin–orbit core potentials on heavy atoms. A light degenerate radical has its first-order lowering instead, and a free F, Cl or Br atom has its hydride's shift plus that lowering (an atom's from the DFT code's built-in PBE atom)."}, "check_against_measurements": "This reaction counts as unchecked, as the check had too few cases like it. On 30 measured transition metals' bond enthalpies (nearly all to F, Cl or methyl, and none of them to Zr or Hf), ωB97M-V is off by a mean of 18 kJ/mol (4.8%), and passes the marks that were set beforehand.", "check_of_the_search": "Of 139 random reactions that were searched again, with 2.5 times the effort and other random starts, 0 of 263 species and 2 of 32 saddles came out over 4 kJ/mol lower. The largest fall in a barrier was 41 kJ/mol (13%). The reaction enthalpies moved by a mean of 0.1 kJ/mol (0.04%). That leaves out 1 whose repeat hadn't ended.", "products_less_reactants": {"enthalpy_at_298_K_kJ_per_mol": {"ωB97M-V": 398.4, "PBE0-D3(BJ)": 379.1, "r²SCAN-D4": 378.8, "ωB97M(2)": 404.0}, "agreement": "The 4 values agree on its sign. They span 25 kJ/mol, or 6% of ωB97M-V's.", "its_parts_kJ_per_mol": {"ωB97M-V electronic energy": 408.5, "spin–orbit shift": -0.8, "PBE0-D3(BJ) zero-point energy": -9.5, "heating to 298 K": 0.2}, "PBE0-D3(BJ)_entropy_at_298_K_J_per_mol_K": 205, "ωB97M-V_Gibbs_energy_at_1_bar_kJ_per_mol": {"298 K": 337, "500 K": 294, "700 K": 250}, "D3(BJ)_dispersion's_part_of_PBE0's_value_kJ_per_mol": 30.7}, "the_broken_bond_in_PBE0-D3(BJ)": {"ligand": "OtBu", "distances_Å": {"Zr–O": 1.933}, "bond_order": 0.96, "relaxed_force_constant_N_per_m": 326, "ligand's_intrinsic_charge_e": -0.36, "ligand's_Bader_charge_e": -0.65, "electronic_energy_to_part_the_unrelaxed_fragments_kJ_per_mol": 448, "their_relaxation_afterwards_kJ_per_mol": {"the rest": -54, "the ligand": -5}}, "ceilings_on_the_rate": {"method": "A rough ceiling, as no path was searched: the equilibrium constant, times the rate at which the two products would rejoin if every collision of hard spheres 5 Å across did so, and at most kT/h. A barrier to rejoining, a change of spin or the need to line up makes the real rate lower, perhaps by powers of ten. It's the forward rate alone, in the high-pressure limit, so a small molecule at a reactor's pressure can be far slower, and a surface far faster. The rates aren't checked against measurements, and an error of 10 kJ/mol changes one 8-fold at 300 °C. The methods share their entropies, whose error can be tenfold too, and isn't in the spread.", "200 °C": {"log10_of_the_rate_per_s": {"ωB97M-V": -23.4, "PBE0-D3(BJ)": -21.2, "r²SCAN-D4": -21.2, "ωB97M(2)": -24.0}, "spread_across_methods_in_powers_of_ten": 2.8, "in_ωB97M-V": {"set_by": "the products' parting", "ΔH_kJ_per_mol": 397, "log10_of_the_prefactor_of_exp(−ΔH/RT)_per_s": 20.4}}, "300 °C": {"log10_of_the_rate_per_s": {"ωB97M-V": -15.7, "PBE0-D3(BJ)": -13.9, "r²SCAN-D4": -13.9, "ωB97M(2)": -16.2}, "spread_across_methods_in_powers_of_ten": 2.3, "in_ωB97M-V": {"set_by": "the products' parting", "ΔH_kJ_per_mol": 395, "log10_of_the_prefactor_of_exp(−ΔH/RT)_per_s": 20.4}}, "400 °C": {"log10_of_the_rate_per_s": {"ωB97M-V": -10.2, "PBE0-D3(BJ)": -8.7, "r²SCAN-D4": -8.7, "ωB97M(2)": -10.7}, "spread_across_methods_in_powers_of_ten": 2.0, "in_ωB97M-V": {"set_by": "the products' parting", "ΔH_kJ_per_mol": 394, "log10_of_the_prefactor_of_exp(−ΔH/RT)_per_s": 20.4}}}, "species": [{"species": "ZrCp2(OtBu)2", "name": "bis(tert-butoxo)bis(cyclopentadienyl)zirconium", "formula": "C18H28O2Zr", "spin": "singlet", "starts_relaxed": {"by the learned potential": 48, "by DFT, until clearly higher": 2}, "in_PBE0-D3(BJ)": {"bonds_to_the_centre": [{"ligand": "Cp", "count": 2, "binds": "by 5 of its 5 possible donor atoms", "distances_Å": {"Zr–C": [2.565, 2.572, 2.574, 2.577, 2.583]}, "sum_of_those_bonds'_orders": 1.05, "ligand's_intrinsic_charge_e": -0.36}, {"ligand": "OtBu", "count": 2, "distances_Å": {"Zr–O": 1.931}, "bond_order": 0.97, "relaxed_force_constant_N_per_m": 329, "ligand's_intrinsic_charge_e": -0.36}], "angles_degrees": {"Cp–Zr–Cp": [125], "Cp–Zr–O": [107], "O–Zr–O": [100]}, "centre's_charge_e": {"intrinsic": 1.44, "Bader": 2.39}, "dipole_moment_D": 0.34, "highest_filled_level_eV": -6.09, "orbital_gap_eV": 5.81, "zero_point_energy_kJ_per_mol": 1101.4, "entropy_at_298_K_J_per_mol_K": 681, "strongest_harmonic_infrared_bands_[cm⁻¹,km/mol]": [[808, 363], [1061, 404], [1227, 394], [1250, 321], [3132, 279]], "atoms_Å": "Zr 0.000 0.000 0.000; C 0.531 2.516 0.066; C 0.427 2.121 1.411; C -0.904 1.738 1.655; C -1.637 1.932 0.459; C -0.751 2.410 -0.518; H 1.434 2.822 -0.438; H 1.241 2.059 2.114; H -1.299 1.382 2.594; H -2.690 1.743 0.321; H -1.000 2.630 -1.545; C -2.091 -1.145 0.967; C -1.007 -1.970 1.306; C -0.493 -2.525 0.111; C -1.264 -2.044 -0.957; C -2.240 -1.171 -0.440; H -2.700 -0.584 1.657; H -0.620 -2.137 2.299; H 0.359 -3.183 0.032; H -1.100 -2.261 -2.001; H -2.983 -0.636 -1.013; C 1.735 1.446 -3.381; C 0.894 0.188 -3.194; C 1.684 -1.041 -3.629; C -0.400 0.296 -3.992; O 0.585 0.053 -1.840; H 2.642 1.382 -2.777; H 2.023 1.577 -4.426; H 1.174 2.328 -3.067; H 1.090 -1.944 -3.477; H 1.959 -0.981 -4.684; H 2.595 -1.129 -3.035; H -1.011 -0.597 -3.848; H -0.977 1.162 -3.660; H -0.198 0.406 -5.059; C 3.633 -1.563 0.125; C 2.872 -1.001 1.321; C 2.603 -2.099 2.343; C 3.666 0.130 1.964; O 1.656 -0.491 0.867; H 3.802 -0.775 -0.611; H 3.051 -2.354 -0.352; H 4.599 -1.973 0.427; H 2.032 -2.911 1.889; H 2.027 -1.698 3.180; H 3.536 -2.512 2.732; H 3.819 0.936 1.244; H 3.123 0.532 2.822; H 4.642 -0.218 2.309"}}, {"species": "ZrCp2(OtBu)", "name": "(tert-butoxo)bis(cyclopentadienyl)zirconium", "formula": "C14H19OZr", "spin": "doublet", "⟨S²⟩_in_ωB97M-V": 0.752, "starts_relaxed": {"by the learned potential": 32, "by DFT, until clearly higher": 1}, "in_PBE0-D3(BJ)": {"bonds_to_the_centre": [{"ligand": "Cp", "count": 1, "binds": "by 5 of its 5 possible donor atoms", "distances_Å": {"Zr–C": [2.489, 2.497, 2.51, 2.546, 2.549]}, "sum_of_those_bonds'_orders": 1.2, "ligand's_intrinsic_charge_e": -0.37}, {"ligand": "Cp", "count": 1, "binds": "by 5 of its 5 possible donor atoms", "distances_Å": {"Zr–C": [2.498, 2.51, 2.513, 2.529, 2.536]}, "sum_of_those_bonds'_orders": 1.21, "ligand's_intrinsic_charge_e": -0.37}, {"ligand": "OtBu", "count": 1, "distances_Å": {"Zr–O": 1.934}, "bond_order": 1.01, "relaxed_force_constant_N_per_m": 340, "ligand's_intrinsic_charge_e": -0.35}], "angles_degrees": {"Cp–Zr–Cp": [132], "Cp–Zr–O": [113, 115]}, "centre's_charge_e": {"intrinsic": 1.09, "Bader": 1.87}, "centre's_intrinsic_spin_population": 0.95, "dipole_moment_D": 0.29, "highest_filled_level_eV": -4.14, "orbital_gap_eV": 3.15, "zero_point_energy_kJ_per_mol": 770.7, "entropy_at_298_K_J_per_mol_K": 563, "strongest_harmonic_infrared_bands_[cm⁻¹,km/mol]": [[792, 202], [805, 71], [1066, 275], [1239, 341], [3131, 160]], "atoms_Å": "Zr 0.000 0.000 0.000; C -0.299 -0.959 -2.343; C -1.520 -0.355 -1.966; C -2.051 -1.094 -0.889; C -1.149 -2.140 -0.580; C -0.075 -2.059 -1.497; H 0.353 -0.624 -3.136; H -1.972 0.506 -2.436; H -2.963 -0.872 -0.359; H -1.280 -2.894 0.180; H 0.781 -2.716 -1.524; C 1.860 1.569 0.691; C 2.104 1.180 -0.648; C 2.419 -0.198 -0.638; C 2.322 -0.666 0.690; C 1.990 0.438 1.510; H 1.573 2.557 1.018; H 2.112 1.831 -1.509; H 2.671 -0.794 -1.501; H 2.512 -1.674 1.028; H 1.824 0.405 2.576; C -3.206 0.901 2.443; C -1.907 1.650 2.173; C -1.086 1.764 3.451; C -2.201 3.033 1.606; O -1.168 0.934 1.226; H -2.989 -0.105 2.806; H -3.790 0.818 1.525; H -3.812 1.416 3.191; H -1.631 2.312 4.223; H -0.849 0.770 3.834; H -0.150 2.289 3.253; H -1.268 3.557 1.393; H -2.784 3.632 2.309; H -2.763 2.944 0.675"}}, {"species": "OtBu", "name": "tert-butoxyl radical", "formula": "C4H9O", "smiles": "CC(C)(C)[O]", "spin": "doublet", "⟨S²⟩_in_ωB97M-V": 0.754}], "run_times": ["search over shapes, conformers and spins, with the learned potential OrbMol-v2, 3 runs (14 to 49 atoms): 17 to 1,337 s each on 4 vCPUs (AMD EPYC, Intel Xeon).", "PBE0-D3(BJ) relaxations and vibrations, in the DFT code (49 atoms): 1,103 s on 32 vCPUs (AMD EPYC).", "single points in four functionals, with PBE0's charges and bond orders, in the DFT code (49 atoms): 407 s on 32 vCPUs (AMD EPYC).", "PBE0-D3(BJ) relaxations and vibrations, in the DFT code (35 atoms): 1,163 s on 16 vCPUs (AMD EPYC).", "single points in four functionals, with PBE0's charges and bond orders, in the DFT code (35 atoms): 505 s on 16 vCPUs (AMD EPYC).", "PBE0-D3(BJ) relaxations and vibrations, in the DFT code (14 atoms): 50 s on 4 vCPUs (AMD EPYC).", "single points in four functionals, with PBE0's charges and bond orders, in the DFT code (14 atoms): 85 s on 4 vCPUs (AMD EPYC).", "PBE0 single points without and with spin–orbit coupling, in the DFT code, 2 runs (35 to 49 atoms): 64 to 358 s each on 16 vCPUs (AMD EPYC, Intel Xeon).", "PBE0 single points without and with spin–orbit coupling, in the DFT code (14 atoms): 50 s on 4 vCPUs (AMD EPYC).", "PBE0-D3(BJ) single points of the two unrelaxed fragments, in the DFT code (35 atoms): 45 s on 16 vCPUs (Intel Xeon)."]}